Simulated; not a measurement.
{"formula": "Sr3Pd8Zn", "space_group": "R3m", "property": "Bader charges", "method": {"name": "r²SCAN, with Bader's analysis of the density", "program": "our DFT code", "known_error": "In our tests on over 100 crystals, our DFT code's and VASP's mean charges of an element differed by 0.01 e in the median, and by about 0.3 e at most, in perchlorates, where our DFT code's match a calculation with all the electrons."}, "notes": ["Sites are numbered by element in the order of the structure's list, and are given only where an element's atoms differ by 0.05 e or more.", "A Bader charge is not an oxidation state: in a salt it's usually smaller, and in an alloy it also counts how the atoms share the space.", "Our own script averages the atoms' charges, and gives any maximum of the density on a bond between two like atoms of a non-metal or metalloid to those atoms.", "Electrons between the atoms, as in an electride, count as an atom's unless the density has a maximum there."], "structure": {"cell": {"a": 5.494, "c": 26.686}, "sites": [["Sr", "3a", 0, 0, 0], ["Sr", "3a", 0, 0, 0.1296], ["Sr", "3a", 0, 0, 0.5167], ["Pd", "3a", 0, 0, 0.3164], ["Pd", "3a", 0, 0, 0.8175], ["Pd", "9b", 0.1665, 0.8335, 0.9021], ["Pd", "9b", 0.168, 0.832, 0.3989], ["Zn", "3a", 0, 0, 0.6477]], "relaxed_in": "r²SCAN", "starting_structure": "a calculated one from the Alexandria database"}, "values": {"mean_charges_e": {"Sr": 1.35, "Pd": -0.53, "Zn": 0.21}, "charges_of_unlike_sites_e": {"Pd1": -0.41, "Pd2": -0.62, "Pd3": -0.52, "Pd4": -0.55}, "mean_basin_volumes_Å3": {"Sr": 17.4, "Pd": 20.3, "Zn": 17.9}}, "ground_state": {"method": "r²SCAN", "program": "our DFT code", "energy_above_hull_meV_per_atom": 90, "magnetic_order": "none"}, "run_times": {"this_property": ["Our DFT code, r²SCAN single point with Bader charges (12 atoms, 500 k-points): 74 s on 4 vCPUs (Intel Xeon)."]}}